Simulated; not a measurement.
{"formula": "Ba2CrNpO6", "space_group": "Fm-3m", "property": "electric field gradients and quadrupole couplings", "method": {"name": "r²SCAN+U (U = 1 eV on Cr and 1 eV on Np)", "program": "dft", "known_error": "In our tests on 74 crystals, none a known magnet or with a U, 83 quadrupole couplings lay typically 10% from the measured ones, but small ones can be far off, and in four salts with nearly degenerate d orbitals Fe's Mössbauer splittings were mostly 1.6 to 3 times too large."}, "notes": ["The gradients are for atoms at rest. Vzz is the tensor's principal value of largest size. A coupling is the size of eQVzz/h, for the isotope's tabulated quadrupole moment Q (Stone, IAEA, INDC(NDS)-0833, 2021).", "Spin–orbit coupling is left out, which can move the gradients at and beside Np. In our tests it moved some heavy elements' by next to nothing, and Bi's in Bi₂Se₃ by over half.", "The gradients are those of the magnetic state, whose order, uneven filling of the orbitals or slight distortion can give a site a gradient or an asymmetry that the structure's symmetry forbids. Where it makes a site's atoms differ, the largest is given. An NQR line leaves out the hyperfine field of that order, which would split it.", "The remaining notes are on the crystal's structure and ground state.", "The ground state's moments on neptunium are the spins alone, without the orbital moments that spin–orbit coupling brings. The real moments on neptunium, and their order, may be quite different, or they may vanish.", "In our tests on oxides, the gap in r²SCAN with a U missed measured ones by 0.5 eV on average, and was about as often too wide as too narrow.", "With spin–orbit coupling a gap in r²SCAN+U is usually too narrow, so it needn't be nearer the real one than the gap without.", "r²SCAN+U can choose the wrong magnetic order, or give one to a crystal that really has none."], "caution": "The crystal's structure or ground state is in some doubt; see the notes after the results.", "structure": {"cell": {"a": 8.305}, "sites": [["Ba", "8c", 0.25, 0.25, 0.25], ["Cr", "4a", 0, 0, 0], ["Np", "4b", 0.5, 0.5, 0.5], ["O", "24e", 0.2427, 0, 0]], "relaxed_in": "r²SCAN+U (U = 1 eV on Cr and 1 eV on Np)", "starting_structure": "a calculated one from the Alexandria database"}, "values": {"sites": {"Ba": {"Vzz_1e21_V_per_m2": 0.63, "asymmetry": 0.0, "isotope": "137Ba", "quadrupole_coupling_size_MHz": 3.57, "highest_NQR_line_MHz": 1.79}, "Cr": {"Vzz_1e21_V_per_m2": 0.127, "asymmetry": 0.0, "isotope": "53Cr", "quadrupole_coupling_size_MHz": 0.462, "highest_NQR_line_MHz": 0.231}, "Np": {"Vzz_1e21_V_per_m2": null}, "O": {"Vzz_1e21_V_per_m2": 3.46, "asymmetry": 0.27, "Vzz_axis": "along ⟨100⟩ (along its bonds to Cr and Np)", "isotope": "17O", "quadrupole_coupling_size_MHz": 2.14, "highest_NQR_line_MHz": 0.634}}}, "ground_state": {"method": "r²SCAN+U", "program": "dft", "energy_above_hull_meV_per_atom": 0, "magnetic_order": "ferrimagnetic"}, "notes_on_the_results": {"notes": ["In 10²¹ V/m², Vzz comes out as +9.93 (asymmetry 0.00) at Np. That isn't given as a value, since the f shell may be partly filled, and this calculation can't be relied on for which of its orbitals are filled.", "By Löwdin's projections, O's p orbital along the axis of Vzz holds 1.56 electrons, and the two across it 1.67 each on average. These counts move charge from anions to cations, so they compare only between sites with like neighbours, and to about 0.03 electron. In our tests an imbalance of under 0.2 electron followed the gradient poorly.", "The remaining notes are on the crystal's structure and ground state.", "An order of the f orbitals strains the crystal by up to 0.4%, which is averaged out in the structure that is given.", "The electrons with a U may settle in several states, and this is the lowest that a search found in this cell."]}, "run_times": {"this_property": ["r²SCAN+U single point with electric field gradients (10 atoms, 320 k-points, spin-polarised): 38 s on 4 vCPUs (Intel Xeon).", "r²SCAN+U single point (10 atoms, 320 k-points, spin-polarised): 52 s on 4 vCPUs (Intel Xeon).", "Together these used 6.0 vCPU-minutes."]}}